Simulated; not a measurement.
{"fragment": "NH2NH", "formula": "H3N2", "covered_by": "O*, 9 in the cell, or 8.0 a nm²", "face": "Mo(110)", "about": "Part of a network of reactions for the thermal atomic layer deposition of Mo on itself. The slab was cut from the crystal at rev-vdW-DF2's lattice (a = 3.149 Å), and is 6.7 Å thick, with its lowest 50% of atoms held. In rev-vdW-DF2's tests of this slab with Cl, CO and an adatom, a finer k-mesh than the energies' moved an energy of adsorption by up to 0.03 eV (1.5%), a wider cell (where the site was the same) by 0.02 eV (0.8%), and more held layers by 0.02 eV (0.9%), where the percentages are of those energies' mean size. ", "method": "Plane-wave PAW DFT in our DFT code. rev-vdW-DF2 made the structures and vibrations, from starts that learned potentials proposed, and r²SCAN+rVV10, optB88-vdW and RPBE are single points on those structures. optB88-vdW is close kin to rev-vdW-DF2, so their agreement shows little. RPBE has no dispersion, so it binds large fragments too weakly, to the slab and to each other. A star marks what is adsorbed. Energies are electronic, with no zero-point energy unless they say so. PET-MAD ran with D3 dispersion. The slab is Mo64, with its lowest 32 atoms held, in a cell of 1.12 nm² by 22.5 Å, with a dipole correction. Its k-mesh is 2×2 shifted for structures and 3×3 for energies, which are extrapolated from a Gaussian smearing of 0.2 eV. Each energy had a search for lower electronic states. rev-vdW-DF2's also tested for a magnet, and the other methods have spin only where it found one. In a bond or a structure the slab's atoms are marked (s) and the layer's (l), and z is from the slab's highest atom under the layer alone. Atoms count as bonded within 1.22 times the sum of their covalent radii plus 0.1 Å, and hollows of different stacking aren't told apart. Wavenumbers are with the slab held still, so by the reduced mass the stretch of a bond to one of its atoms is too low, by up to about half where that atom is much the lighter. The layer is held still too, so the stretch of a heavy atom's bond to one of its light atoms can be several times too low. The layer's copies are spectators, and whatever the equation names is added to them. Every structure has that same count, which stay whole on the slab but are arranged anew, and its energy is taken against the layer alone, as its own search arranged it, which needn't be the lowest way. What is added can squeeze the spectators into the rest of a small cell, which can cost more than on a wide face at this coverage. Only a metal atom that is added, bare or in a complex, may bond to spectators, and not if one of its ligands is their like. Any other bond to one counts as another species, and so as another step. Whether such a layer would form, or last at a process's temperature, isn't tested here.", "the_layer_alone_in_rev-vdW-DF2": {"copies_by_their_bonds": {"O to 3 Mo": 9}}, "known_errors": ["Against 9 binding energies of H, O and small molecules on Ru, Rh and Ir, derived from measurements, the mean absolute error was 0.33 eV (29% of the mean size) in rev-vdW-DF2, 0.49 (43%) in r²SCAN+rVV10, 0.33 (29%) in optB88-vdW and 0.29 (25%) in RPBE. In rev-vdW-DF2, all of them were too strong. RPBE's error is mostly that of NH₃ and two alkanes, which it binds too weakly or not at all. In rev-vdW-DF2, 7 differences between them of over 0.2 eV (0.61 on average) were 25% off, and 100% had the right sign. So rev-vdW-DF2 missed our pass mark (0.2 eV and 25%, with differences under 50% off and 85% right in sign). Trends between faces are barely tested. No measured case had a halogen, a precursor or a large ligand, or was on Mo or a compound.", "That check is of clean faces. Among spectators only two values were checked, water's binding among O on Ru and CO's barrier to burning among O on Rh (with 0.44 of a layer, against the measured 0.5), and the mean absolute error was 0.18 eV (20% of the mean size) in rev-vdW-DF2, 0.33 (37%) in r²SCAN+rVV10, 0.18 (21%) in optB88-vdW and 0.27 (30%) in RPBE. These are too few for a pass.", "A lower arrangement may exist. A fragment that is no step's reactant has seldom had such a start.", "Of 161 random states and tops on covered faces, a search twice as long from another seed found one lower by over 0.1 eV for 29 (18%), by 1.12 eV at most, and only a higher one for 25. It found one for 1 of the 2 that had none.", "In 14 random cases with no spin in the narrower cells, VASP's r²SCAN+rVV10 gave the saddles' heights over their two ends within 0.008 eV of this program's on average (1.0% of their mean size), and 0.04 eV at worst."], "search": "The learned potential PET-MAD relaxed 72 starts, and then 32 changes to the lowest. Another learned potential relaxed the lowest again. DFT relaxed 5 of the proposed structures.", "reaction": "2 NH3(g) → NH2NH* + 1.5 H2(g)", "its_energy_eV": {"covered": {"rev-vdW-DF2": -0.14, "r²SCAN+rVV10": -0.13, "optB88-vdW": -0.14, "RPBE": 0.94, "range": "1.08 eV, 320% of their mean size (0.01 eV without RPBE)", "signs": "differ, but only by RPBE's"}, "clean": {"rev-vdW-DF2": -0.38, "r²SCAN+rVV10": -0.35, "optB88-vdW": -0.4, "RPBE": 0.56}}, "rise_from_the_clean_face_eV": {"rev-vdW-DF2": 0.24, "r²SCAN+rVV10": 0.22, "optB88-vdW": 0.26, "RPBE": 0.38, "range": "0.16 eV, 58% of their mean size (0.04 eV without RPBE)", "signs": "agree"}, "in_rev-vdW-DF2": {"bonded": "N to 2 Mo; N to 1 Mo", "bonded_on_the_clean_face": "N to 2 Mo; N to 1 Mo", "bonds_to_the_slab_Å": {"N1–Mo(s)": [2.13, 2.17], "N3–Mo(s)": [2.3]}, "own_bonds_Å": {"N1–H2": 1.03, "N1–N3": 1.44, "N3–H4": 1.03, "N3–H5": 1.03}, "bader_charge_e": -0.35, "bader_charges_e": {"N1": -0.78, "H2": 0.37, "N3": -0.72, "H4": 0.39, "H5": 0.39}, "work_function_eV": {"the_layer_alone": 5.43, "with_it": 4.6}, "wavenumbers_cm-1": "177 230 366 395 499 614 715 940 1069 1205 1321 1568 3262 3286 3347", "to_the_nearest_spectators_Å": ["N3–O(l) 2.84", "N1–O(l) 2.86", "N1–O(l) 2.86"], "structure_Å": "N1 0.00 0.00 1.50; H2 0.63 0.20 2.30; N3 -1.30 -0.43 1.95; H4 -1.79 0.33 2.43; H5 -1.24 -1.26 2.56; Mo(s) -0.13 1.45 -0.11; Mo(s) 0.70 -1.06 -0.20; Mo(s) -2.03 -1.08 -0.14; O(l) -2.62 -2.76 0.99; O(l) 1.33 2.49 1.01; O(l) -1.49 2.40 1.08"}, "run_times": ["a search for a fragment's layers with the learned potential PET-MAD (89 atoms): 1,288 s on 16 vCPUs (AMD EPYC).", "anneals by molecular dynamics, and relaxations with a learned potential, and not DFT (73 atoms): 126 s on one shared H100.", "relaxations with a learned potential, and not DFT, 2 runs (73 to 78 atoms): 1 s each on one shared H100.", "rev-vdW-DF2 relaxation of a slab in our DFT code, 9 runs (73 to 78 atoms): 36 to 120 s each on 16 vCPUs (AMD EPYC, Intel Xeon).", "rev-vdW-DF2 single point on a slab in our DFT code, with a search for lower electronic states, 3 runs (73 to 78 atoms): 18 to 632 s each on 16 vCPUs (AMD EPYC, Intel Xeon).", "a search for a fragment's poses with the learned potential PET-MAD (69 atoms): 88 s on 16 vCPUs (AMD EPYC).", "a search for a fragment's poses among spectators with the learned potential PET-MAD (78 atoms): 170 s on 16 vCPUs (AMD EPYC).", "r²SCAN+rVV10 single point on a slab in our DFT code, with a search for lower electronic states, 2 runs (73 to 78 atoms): 95 to 465 s each on 16 vCPUs (AMD EPYC, Intel Xeon).", "optB88-vdW single point on a slab in our DFT code, with a search for lower electronic states, 2 runs (73 to 78 atoms): 36 to 49 s each on 16 vCPUs (AMD EPYC).", "RPBE single point on a slab in our DFT code, with a search for lower electronic states, 2 runs (73 to 78 atoms): 32 to 85 s each on 16 vCPUs (AMD EPYC, Intel Xeon).", "rev-vdW-DF2 force constants of an adsorbate by finite differences in our DFT code (78 atoms): 426 s on 16 vCPUs (AMD EPYC)."]}